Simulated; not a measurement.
{"formula": "Sn3O4", "space_group": "P2_1/c", "property": "point defect", "of": {"defect": "S on O's site", "site": ["O", "4e", 0.2313, 0.6802, 0.5028]}, "method": {"name": "r²SCAN+rVV10 supercell at one k-point, searched from several starting structures in PBEsol, corrected for its size, and set against HSE06's band edges", "program": "VASP 6.6.1, with our DFT code for the band edges and the permittivity, and pydefect 0.10.1 for the correction", "known_error": "This sort of defect wasn't checked systematically, but donors' levels deeper than 0.1 eV were 0.4 eV from measured ones on average, and anion vacancies' 0.6 eV; formation energies were 0.5 eV off for Schottky and Frenkel pairs, nearly all in halides, and a like calculation of neutral oxygen vacancies was 0.8 eV off."}, "notes": ["An electron that might trap itself beside it wasn't sought. Only the nearest neighbours are listed, so longer bonds may be left out. An element's sites are numbered in the order in which the structure lists them.", "The remaining notes are on the crystal's structure and ground state.", "The gap in r²SCAN+rVV10 is typically 20 to 30% too narrow, by our tests."], "caution": "Some of these results are doubtful; see the notes after them.", "values": {"stable_charges": null, "transition_levels": null, "formation_energy_with_fermi_level_at_valence_band_top_eV": null, "formation_energy_with_fermi_level_in_mid_gap_eV": null}, "structure": {"cell": {"a": 8.142, "b": 4.843, "c": 5.751, "beta": 94.85}, "sites": [["Sn", "2a", 0, 0, 0], ["Sn", "4e", 0.3263, 0.0018, 0.7091], ["O", "4e", 0.0965, 0.1975, 0.7245], ["O", "4e", 0.2313, 0.6802, 0.5028]], "relaxed_in": "r²SCAN+rVV10", "starting_structure": "a calculated one from the Materials Cloud three-dimensional crystals database, as copied in the data set Massive Atomic Diversity"}, "ground_state": {"method": "r²SCAN+rVV10", "program": "our DFT code", "energy_above_hull_meV_per_atom": 25, "magnetic_order": "none"}, "notes_on_the_results": {"notes": ["Charges from +2 to −2 were calculated, in a supercell of 56 atoms whose images lie 9.7 Å apart. There, at one mean-value k-point, away from Γ, VASP relaxed 46 defect structures with PBEsol, and then, with r²SCAN+rVV10, the best at each charge that the defect held. A relaxation stops, often at its first step in the second functional, once it is predicted to gain under 4 meV more in the first or 8 meV in the second, and that gain is counted. One that runs out of steps may have up to 50 meV left. The size correction (after Kumagai and Oba) uses a static permittivity of 10.6 to 11.9 by axis. Each of two sites of O had its own search through the charges. The numbers here are for the site O2, on which the defect costs least in PBEsol at a charge of 0.", "The band edges are HSE06's, by our DFT code, 2.5 eV apart. Aligned by the mean electrostatic potential, HSE06's valence-band top lies 0.27 eV below r²SCAN+rVV10's, and its conduction-band bottom 0.15 eV above r²SCAN+rVV10's, whose gap is 2.07 eV with the supercell's settings. These values leave out spin–orbit coupling, which hardly changes the ground state's gap. Unless it is said below, a deep level stays put while those edges move, so its depth changes by that edge's shift.", "The defect's levels aren't settled, since the search for a trapped hole found only one that has at most a quarter of its orbital on any one atom, and whose depth this method can't give.", "What follows is what came out all the same, and none of it is settled. The states that are counted give no level in the gap.", "At a charge of 0, it has 3 Sn at 2.48 Å and 1 O at 2.89 Å, where O had 3 Sn at 2.07 to 2.11 Å and 1 O at 2.61 Å, and lies 0.6 Å off the site.", "At a charge of +2 it can rearrange, but the best such structure that was found misses being stable by 0.76 eV where it comes nearest: it has 1 O at 1.69 Å, where O had 3 Sn at 2.07 to 2.11 Å (of which 3 Sn are now 2.56 to 2.66 Å away), and lies 0.6 Å off the site, and 2 Sn atoms have moved 0.8 Å away from the defect's site.", "Formation energy, not settled: 0.99 eV with the Fermi level in mid-gap (0.99 eV at the valence-band top and 0.99 eV at the conduction-band bottom), under the conditions of growth that favour the defect most, with chemical potentials, counted from the elements at 0 K, of −1.04 eV for S and −2.93 eV for O, in equilibrium with solid SnO₂ from the Materials Project and solid SnS from the Materials Project. These energies put the crystal 25 meV per atom above its competing phases of other formulas, which is within the functional's error, so it is taken as level with them, which narrows the chemical potentials' range or fixes them.", "The levels on the other site are only for information, and are from r²SCAN+rVV10's energies, counted from HSE06's valence-band top. On O1 it costs 0.50 eV more in mid-gap, and has (+2/0) unsettled at 0.28 eV, though that isn't settled. On O1 the levels aren't settled, since the search for a trapped hole found only one that has at most a quarter of its orbital on any one atom, and whose depth this method can't give. So a lower state on another site may have been missed.", "These further numbers aren't settled. At a charge of +1 the search for a trapped hole found one that is bound by 0.16 eV, but only 18% of it lies on its leading atom. The distortion that traps the hole costs 0.39 eV, so that its light would peak at 1.93 eV."]}, "run_times": {"this_property": ["Our DFT code, r²SCAN single point, 2 runs (14 atoms): 6 s (48 k-points) and 15 s (160 k-points) on 4 vCPUs.", "Our DFT code, r²SCAN single point with band energies, 4 runs (14 atoms): from 7 s (48 k-points, bands at 24 k-points) to 20 s (48 k-points, bands at 97 k-points) on 4 vCPUs, summing to 46 s.", "Our DFT code, HSE06 single point with band energies (14 atoms, 48 k-points, bands at 7 k-points): 1.8 min on 16 vCPUs (AMD EPYC).", "Our DFT code, r²SCAN DFPT Γ-point phonons, permittivity and Born charges with their ground state (14 atoms, 72 k-points, further k-points of its own for the field's response): 45 s on 16 vCPUs (AMD EPYC).", "pydefect, finite-size charge corrections, 73 runs: 1 to 5 s each on 4 vCPUs, summing to 2.9 min.", "Its runs, timed or not, include those on the perfect crystal, and any on an element, but not those behind its hull of competing phases."]}}